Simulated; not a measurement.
{"material": "Sc on AlAs(001)", "family": "semiconductors under one contact", "design": {"semiconductor": "AlAs", "face": "(001)", "contact": "Sc"}, "name": "Sc on AlAs(001)", "semiconductor": "AlAs", "semiconductor_face": "(001)", "contact": "Sc", "contact_structure": "hcp", "contact_space_group": "P6_3/mmc", "spin": "none, so any magnetic order is left out", "terminating_element": null, "segregated_element": null, "method": "Periodic cells of alternating semiconductor and contact, each with two interfaces and its own orientation of the contact, which takes the strain. The learned potential PET-MAD chose each cell's endings and arrangement. Our DFT code then relaxed all but the semiconductor's middle in r²SCAN (PAW, 480 eV). A barrier joins r²SCAN's Fermi level to the bulk's HSE06 band edges through the electrostatic potential in that middle, with spin–orbit coupling in the valence edge. It and the interface energy are means of the cell's two interfaces. The interface energy is against the bulk semiconductor and the strained contact, whose strain energy is the learned potential's, at the chemical potentials given, which are in the middle of any range that is left free, and against the pure element for any added atoms. That with no reservoir has each cell at the potentials that favour it least, of those that the two crystals allow. A relaxation has settled once its forces are under 0.12 eV/Å and the next step promises under 0.03 eV, or once they are under 0.35 eV/Å and two steps have gained under 0.03 eV.", "check_against_measurements": {"summary": "The calculated electron barriers were compared with 84 published values, for cleanly laid metals and a few silicides on 16 semiconductors, and their difference between two semiconductors under one contact was 0.42 eV off (root mean square), or 0.38 eV without two partly finished cases. Diamond, SiC, GaN and ZnO were then set aside, as their barriers had been 0.6 to 1.2 eV off in separate checks of changing the contact, and on the other eleven it was 0.30 eV off, against 0.58 eV for predicting none, with barriers that were 0.16 eV too low on average, and nearly 0.4 eV on ZnS, ZnTe and CdTe. The difference between two contacts on one III–V crystal was worse than predicting none, and so was that between two nitrides or other such compounds on Si or Ge. On Ge, counting a later comparison, six of the seven contacts that were calculated under 0.35 eV measure 0.49 to 0.60. The ordered alloys, InAs, GaSb, AlSb, AlP, BP, BAs, BeTe, CdSe, the polar faces of CdS, compound contacts on any of these but Si and Ge, hole barriers, interface energies and the effect of changing the face are unchecked.", "properties": {"electron barrier": {"bar": "missed, with an error in a change of 0.42 eV, against a bar of 0.40 and 1.50 for predicting no change, once two partly finished cases are counted", "least_change_taken_as_resolved": "0.45 eV"}}, "failed": {"a barrier's change between two contacts on one III–V crystal": "an error in a change of 0.22 eV, against a bar of 0.40 and 0.17 for predicting no change", "a barrier's change between two nitrides or other such compounds on Si or Ge": "an error in a change of 0.36 eV, against a bar of 0.40 and 0.26 for predicting no change"}}, "notes": ["arsenic's chemical potential is against its layers as r²SCAN relaxed them, which lie much further apart than in grey arsenic", "every interface is clean and at 0 K; the search lets the outer 3 to 4 Å of each crystal mix, which for a reactive metal can take up most or all of the contact, as that may be only 11 Å thick", "the search is short and can miss the lowest arrangement, and the barriers have no image lowering or band bending", "the k-mesh is shifted to leave out the zone's centre, so states at a band's very edge aren't sampled; a negative barrier means that the Fermi level lies in the band, and its size is rough", "VASP supplied the band edges' small steps from the k-mesh to the true extrema, and the spin–orbit shift"], "caution": "Some of these results are doubtful; see the notes after them.", "electron_barrier_eV": 0.44, "hole_barrier_eV": 1.55, "hse06_band_gap_eV": 1.99, "interface_energy_J_per_m2": -1.82, "interface_energy_with_no_reservoir_J_per_m2": -1.31, "values_are": "means over the cells", "cells_without_a_result": 0, "barrier_standard_error_eV": 0.1, "barrier_standard_error_is": "from the difference between a cell's two interfaces", "chemical_potentials_against_the_elements_eV": {"Al": -0.63, "As": -0.63, "Sc": 0.0}, "cells": [{"contact_face": "(0001)", "contact_strains_percent": [2.3, -1.6], "area_angstrom2": 48.3, "formula": "Al24As29Sc33", "electron_barrier_eV": 0.46, "hole_barrier_eV": 1.54, "interface_energy_J_per_m2": -1.95, "k_mesh": [6, 4, 1], "largest_force_eV_per_angstrom": 0.077, "relaxation_settled": true, "thickest_mixed_layer_angstrom": 6.1, "contact_atoms": 33, "contact_atoms_over_3.6_angstrom_from_the_semiconductors": 9, "structure_from_the_learned_potential": {"lattice_angstrom": [[4.014, 4.014, 0.0], [-8.028, 4.014, 0.0], [-1.743, 0.894, 40.042]], "species": ["As", "Sc", "Sc", "Sc", "Sc", "Sc", "As", "As", "As", "Sc", "Sc", "Sc", "Al", "Al", "Sc", "Al", "As", "As", "As", "Al", "Al", "Al", "As", "As", "As", "Al", "Al", "Al", "As", "As", "As", "Al", "Al", "Al", "As", "As", "As", "Al", "Al", "Al", "As", "As", "As", "Al", "Al", "Al", "As", "As", "As", "Al", "Al", "Al", "As", "As", "As", "Al", "Sc", "Al", "Al", "Sc", "Sc", "Sc", "As", "As", "As", "Sc", "Sc", "Sc", "Sc", "Sc", "As", "Sc", "Sc", "Sc", "Sc", "Sc", "Sc", "Sc", "Sc", "Sc", "Sc", "Sc", "Sc", "Sc", "Sc", "Sc"], "cartesian_positions_angstrom": [[-1.364, 6.458, -15.713], [-1.824, 1.615, -14.641], [1.898, 2.341, -14.661], [-0.516, 4.349, -14.395], [-3.384, 7.632, -14.506], [-3.814, 4.081, -14.432], [0.04, 1.949, -12.751], [-3.993, 5.99, -12.539], [0.114, 5.982, -12.292], [2.053, 3.896, -11.638], [-1.976, 3.917, -11.657], [-5.941, 4.186, -11.549], [-0.262, 1.948, -10.246], [-5.833, 6.04, -9.292], [-0.06, 5.957, -9.616], [-3.358, 6.02, -10.013], [1.992, 4.348, -8.606], [-2.055, 3.969, -8.81], [-5.971, 3.729, -8.527], [3.998, 4.018, -7.138], [-0.04, 3.968, -7.134], [-3.943, 4.047, -7.092], [-4.033, 6.043, -5.689], [0.016, 1.997, -5.697], [-4.012, 1.989, -5.703], [-2.007, 2.007, -4.257], [-2.007, 6.021, -4.257], [2.007, 2.007, -4.257], [-2.007, 4.014, -2.838], [-6.021, 4.014, -2.838], [2.007, 4.014, -2.838], [0.0, 0.0, -1.419], [0.0, 4.014, -1.419], [-4.014, 4.014, -1.419], [0.0, 2.007, 0.0], [-4.014, 2.007, 0.0], [-4.014, 6.021, 0.0], [-2.007, 6.021, 1.419], [2.007, 2.007, 1.419], [-2.007, 2.007, 1.419], [-6.021, 4.014, 2.838], [2.007, 4.014, 2.838], [-2.007, 4.014, 2.838], [0.0, 4.014, 4.257], [-4.014, 4.014, 4.257], [0.0, 0.0, 4.257], [-4.013, 1.985, 5.694], [-4.006, 6.022, 5.706], [-0.007, 2.026, 5.692], [-6.048, 5.996, 7.107], [-1.969, 6.059, 7.138], [-2.011, 2.015, 7.118], [2.3, 4.009, 8.566], [-6.024, 4.055, 8.802], [-2.37, 4.008, 8.598], [0.042, 1.482, 10.102], [-4.001, 6.1, 9.628], [-0.02, 3.949, 9.299], [-4.147, 2.434, 10.014], [-5.948, 4.078, 11.668], [1.923, 4.012, 11.604], [-1.941, 3.979, 11.525], [-4.024, 6.043, 12.307], [-3.87, 2.095, 12.516], [0.048, 1.989, 12.647], [-7.404, 3.689, 14.4], [-4.057, 3.981, 14.442], [-0.493, 4.361, 14.415], [1.956, 2.392, 14.523], [-1.806, 1.677, 14.564], [-2.425, 5.625, 15.693], [1.203, 4.457, 17.314], [0.363, 1.337, 17.276], [-5.14, 2.976, 17.452], [-1.99, 3.635, 17.362], [-4.418, 6.152, 17.343], [-0.14, 3.17, 20.02], [3.049, 3.979, 19.984], [-2.567, 5.546, 20.004], [-3.342, 2.349, 20.028], [-5.793, 4.77, 19.972], [1.206, 4.58, 22.687], [0.415, 1.348, 22.666], [-5.182, 2.906, 22.608], [-1.975, 3.709, 22.714], [-4.486, 6.074, 22.587]]}, "structure_relaxed_in_r2scan": {"lattice_angstrom": [[4.014, 4.014, 0.0], [-8.028, 4.014, 0.0], [-1.743, 0.91, 39.99]], "species": ["As", "Sc", "Sc", "Sc", "Sc", "Sc", "As", "As", "As", "Sc", "Sc", "Sc", "Al", "Al", "Sc", "Al", "As", "As", "As", "Al", "Al", "Al", "As", "As", "As", "Al", "Al", "Al", "As", "As", "As", "Al", "Al", "Al", "As", "As", "As", "Al", "Al", "Al", "As", "As", "As", "Al", "Al", "Al", "As", "As", "As", "Al", "Al", "Al", "As", "As", "As", "Al", "Sc", "Al", "Al", "Sc", "Sc", "Sc", "As", "As", "As", "Sc", "Sc", "Sc", "Sc", "Sc", "As", "Sc", "Sc", "Sc", "Sc", "Sc", "Sc", "Sc", "Sc", "Sc", "Sc", "Sc", "Sc", "Sc", "Sc", "Sc"], "cartesian_positions_angstrom": [[-1.385, 6.397, -15.67], [-1.816, 1.569, -14.672], [1.905, 2.308, -14.667], [-0.5, 4.321, -14.351], [-3.407, 7.586, -14.471], [-3.79, 4.075, -14.456], [0.024, 1.908, -12.755], [-4.047, 5.93, -12.527], [0.12, 5.989, -12.275], [2.065, 3.885, -11.625], [-1.984, 3.946, -11.614], [-5.948, 4.151, -11.522], [-0.193, 2.003, -10.273], [-5.784, 6.046, -9.313], [-0.053, 5.959, -9.567], [-3.301, 5.998, -9.984], [1.994, 4.332, -8.588], [-2.067, 3.958, -8.787], [-5.976, 3.756, -8.498], [3.994, 4.029, -7.136], [-0.051, 3.96, -7.142], [-3.941, 4.083, -7.102], [-4.027, 6.058, -5.668], [0.008, 1.997, -5.677], [-4.013, 2.004, -5.707], [-2.007, 2.007, -4.257], [-2.007, 6.021, -4.257], [2.007, 2.007, -4.257], [-2.007, 4.014, -2.838], [-6.021, 4.014, -2.838], [2.007, 4.014, -2.838], [0.0, 0.0, -1.419], [0.0, 4.014, -1.419], [-4.014, 4.014, -1.419], [0.0, 2.007, 0.0], [-4.014, 2.007, 0.0], [-4.014, 6.021, 0.0], [-2.007, 6.021, 1.419], [2.007, 2.007, 1.419], [-2.007, 2.007, 1.419], [-6.021, 4.014, 2.838], [2.007, 4.014, 2.838], [-2.007, 4.014, 2.838], [0.0, 4.014, 4.257], [-4.014, 4.014, 4.257], [0.0, 0.0, 4.257], [-4.001, 1.995, 5.673], [-3.999, 6.023, 5.715], [-0.017, 2.021, 5.675], [-6.07, 5.997, 7.122], [-1.939, 6.056, 7.16], [-2.011, 2.014, 7.126], [2.285, 4.023, 8.563], [-6.039, 4.062, 8.788], [-2.373, 3.998, 8.588], [0.114, 1.486, 10.076], [-4.012, 6.077, 9.577], [-0.03, 3.949, 9.319], [-4.236, 2.431, 10.015], [-5.94, 4.05, 11.665], [1.941, 4.015, 11.601], [-1.979, 4.074, 11.496], [-4.048, 6.034, 12.292], [-3.776, 2.154, 12.505], [0.04, 2.006, 12.621], [-7.429, 3.656, 14.381], [-4.079, 3.971, 14.489], [-0.45, 4.428, 14.366], [1.894, 2.39, 14.544], [-1.771, 1.699, 14.583], [-2.373, 5.64, 15.67], [1.207, 4.447, 17.29], [0.382, 1.317, 17.295], [-5.113, 2.962, 17.513], [-1.971, 3.616, 17.391], [-4.425, 6.134, 17.366], [-0.15, 3.168, 20.026], [3.042, 3.961, 19.944], [-2.588, 5.502, 19.994], [-3.341, 2.328, 20.043], [-5.821, 4.747, 19.946], [1.211, 4.557, 22.668], [0.415, 1.335, 22.592], [-5.184, 2.894, 22.52], [-1.968, 3.693, 22.706], [-4.491, 6.071, 22.484]]}}, {"contact_face": "(0001)", "contact_strains_percent": [-1.6, -5.3], "area_angstrom2": 80.6, "formula": "Al39As47Sc58", "electron_barrier_eV": 0.43, "hole_barrier_eV": 1.56, "interface_energy_J_per_m2": -1.69, "rough_electron_barriers_at_the_semiconductors_upper_and_lower_faces_from_the_field_in_its_middle_eV": [0.63, 0.23], "k_mesh": [6, 2, 1], "largest_force_eV_per_angstrom": 0.061, "relaxation_settled": true, "thickest_mixed_layer_angstrom": 3.0, "contact_atoms": 58, "contact_atoms_over_3.6_angstrom_from_the_semiconductors": 27, "structure_from_the_learned_potential": {"lattice_angstrom": [[4.014, 4.014, 0.0], [-12.041, 8.028, 0.0], [1.048, 2.414, 40.474]], "species": ["Sc", "Sc", "Sc", "Sc", "Sc", "Sc", "Sc", "Sc", "Sc", "As", "As", "As", "As", "As", "As", "Sc", "Sc", "Sc", "Sc", "Sc", "Al", "Al", "Al", "Al", "As", "As", "As", "As", "As", "Al", "Al", "Al", "Al", "Al", "As", "As", "As", "As", "As", "Al", "Al", "Al", "Al", "Al", "As", "As", "As", "As", "As", "Al", "Al", "Al", "Al", "Al", "As", "As", "As", "As", "As", "Al", "Al", "Al", "Al", "Al", "As", "As", "As", "As", "As", "Al", "Al", "Al", "Al", "Al", "As", "As", "As", "As", "As", "Al", "Al", "Al", "Al", "Al", "As", "As", "As", "As", "As", "Al", "Al", "Al", "Al", "Sc", "Sc", "Sc", "As", "Al", "Sc", "Sc", "Sc", "Sc", "Sc", "As", "As", "As", "As", "As", "Sc", "Sc", "Sc", "Sc", "Sc", "Sc", "Sc", "Sc", "Sc", "Sc", "Sc", "Sc", "Sc", "Sc", "Sc", "Sc", "Sc", "Sc", "Sc", "Sc", "Sc", "Sc", "Sc", "Sc", "Sc", "Sc", "Sc", "Sc", "Sc", "Sc", "Sc", "Sc", "Sc", "Sc", "Sc", "Sc"], "cartesian_positions_angstrom": [[3.007, 3.483, -14.261], [-2.442, 5.238, -14.15], [-7.044, 9.377, -14.262], [-9.864, 8.143, -14.212], [-4.693, 7.462, -14.123], [-7.47, 6.243, -14.207], [-5.408, 4.126, -14.095], [0.726, 5.798, -13.886], [0.279, 2.231, -13.004], [-1.838, 3.487, -12.286], [-5.282, 9.824, -12.267], [-9.057, 9.512, -12.126], [-1.243, 6.471, -12.026], [2.013, 4.369, -11.999], [-5.241, 5.984, -11.884], [-11.384, 7.555, -11.339], [-7.125, 7.867, -11.381], [-3.256, 8.022, -11.306], [-3.765, 4.099, -10.574], [-0.169, 4.63, -10.445], [1.486, 2.166, -10.146], [-1.646, 2.016, -10.056], [-5.093, 10.079, -9.798], [-6.389, 5.965, -9.415], [-1.942, 7.745, -8.658], [-10.109, 8.079, -8.691], [-1.969, 4.092, -8.515], [1.981, 3.997, -8.524], [-5.995, 8.159, -8.522], [-8.091, 8.085, -7.15], [-3.986, 3.995, -7.109], [-3.912, 8.013, -7.11], [-8.037, 12.008, -7.113], [-0.002, 4.006, -7.037], [-0.001, 1.973, -5.694], [-8.017, 6.047, -5.739], [-8.039, 10.033, -5.689], [0.003, 6.027, -5.674], [-4.017, 6.008, -5.703], [-6.021, 10.034, -4.257], [-2.007, 6.021, -4.257], [-6.021, 6.021, -4.257], [-10.034, 10.034, -4.257], [-2.007, 2.007, -4.257], [-10.034, 8.028, -2.838], [-2.007, 8.028, -2.838], [-6.021, 8.028, -2.838], [2.007, 4.014, -2.838], [-2.007, 4.014, -2.838], [-4.014, 8.028, -1.419], [0.0, 4.014, -1.419], [-4.014, 4.014, -1.419], [-8.028, 8.028, -1.419], [4.014, 4.014, -1.419], [-8.028, 6.021, 0.0], [0.0, 6.021, 0.0], [-4.014, 6.021, 0.0], [-8.028, 10.034, 0.0], [0.0, 2.007, 0.0], [-2.007, 6.021, 1.419], [2.007, 2.007, 1.419], [-2.007, 2.007, 1.419], [-6.021, 6.021, 1.419], [-6.021, 10.034, 1.419], [-2.007, 8.028, 2.838], [2.007, 4.014, 2.838], [-2.007, 4.014, 2.838], [-6.021, 8.028, 2.838], [-10.034, 8.028, 2.838], [0.0, 4.014, 4.257], [-8.028, 8.028, 4.257], [4.014, 4.014, 4.257], [-4.014, 4.014, 4.257], [-4.014, 8.028, 4.257], [-0.032, 6.036, 5.696], [-7.989, 10.035, 5.661], [-0.012, 2.025, 5.678], [-4.008, 6.006, 5.719], [-8.026, 5.996, 5.711], [2.039, 2.068, 7.016], [-2.032, 2.038, 7.065], [-6.025, 9.954, 7.13], [-2.012, 6.099, 7.148], [-6.017, 5.956, 7.136], [-10.077, 8.087, 8.353], [2.025, 4.049, 8.522], [-1.926, 4.014, 8.574], [-5.979, 7.932, 8.603], [-2.104, 8.026, 8.737], [-8.159, 7.982, 9.808], [0.101, 0.351, 9.892], [-3.983, 4.058, 10.048], [0.115, 3.536, 10.05], [-1.807, 5.934, 10.613], [-5.994, 6.125, 10.635], [-2.2, 1.901, 10.675], [-7.571, 10.099, 10.931], [-5.155, 9.51, 11.02], [-3.933, 4.042, 12.821], [-7.872, 8.118, 12.834], [-8.012, 11.942, 12.868], [0.084, 3.906, 12.887], [-3.801, 7.912, 12.993], [-1.86, 5.929, 13.405], [-5.923, 6.023, 13.441], [-1.917, 1.995, 13.436], [-10.092, 9.874, 13.566], [-5.591, 10.001, 13.677], [-9.828, 7.865, 15.582], [-0.01, 1.965, 15.588], [-2.114, 4.131, 15.568], [-1.41, 7.429, 15.675], [-7.6, 5.694, 15.679], [-4.325, 6.33, 15.687], [0.842, 5.18, 15.752], [3.127, 2.841, 15.779], [-6.511, 8.61, 15.752], [-5.351, 10.012, 18.344], [-6.187, 6.839, 18.336], [-11.595, 8.221, 18.315], [-8.456, 9.082, 18.304], [-1.791, 2.39, 18.335], [1.314, 3.299, 18.329], [-3.983, 4.61, 18.317], [-0.929, 5.541, 18.333], [-3.12, 7.777, 18.32], [-6.665, 8.661, 20.974], [-7.548, 5.55, 20.999], [-8.928, 10.894, 20.988], [-9.806, 7.775, 20.966], [0.898, 5.11, 21.084], [-0.002, 1.994, 21.027], [-1.311, 7.336, 21.054], [-2.204, 4.218, 21.048], [-4.412, 6.44, 21.014], [-5.355, 9.999, 23.615], [-6.199, 6.859, 23.666], [-11.631, 8.187, 23.585], [-8.459, 9.039, 23.619], [-1.842, 2.411, 23.759], [1.332, 3.296, 23.782], [-3.966, 4.677, 23.724], [-0.904, 5.511, 23.822], [-3.118, 7.821, 23.736]]}, "structure_relaxed_in_r2scan": {"lattice_angstrom": [[4.014, 4.014, 0.0], [-12.041, 8.028, 0.0], [0.97, 2.453, 40.299]], "species": ["Sc", "Sc", "Sc", "Sc", "Sc", "Sc", "Sc", "Sc", "Sc", "As", "As", "As", "As", "As", "As", "Sc", "Sc", "Sc", "Sc", "Sc", "Al", "Al", "Al", "Al", "As", "As", "As", "As", "As", "Al", "Al", "Al", "Al", "Al", "As", "As", "As", "As", "As", "Al", "Al", "Al", "Al", "Al", "As", "As", "As", "As", "As", "Al", "Al", "Al", "Al", "Al", "As", "As", "As", "As", "As", "Al", "Al", "Al", "Al", "Al", "As", "As", "As", "As", "As", "Al", "Al", "Al", "Al", "Al", "As", "As", "As", "As", "As", "Al", "Al", "Al", "Al", "Al", "As", "As", "As", "As", "As", "Al", "Al", "Al", "Al", "Sc", "Sc", "Sc", "As", "Al", "Sc", "Sc", "Sc", "Sc", "Sc", "As", "As", "As", "As", "As", "Sc", "Sc", "Sc", "Sc", "Sc", "Sc", "Sc", "Sc", "Sc", "Sc", "Sc", "Sc", "Sc", "Sc", "Sc", "Sc", "Sc", "Sc", "Sc", "Sc", "Sc", "Sc", "Sc", "Sc", "Sc", "Sc", "Sc", "Sc", "Sc", "Sc", "Sc", "Sc", "Sc", "Sc", "Sc", "Sc"], "cartesian_positions_angstrom": [[3.11, 3.526, -14.243], [-2.361, 5.192, -14.097], [-6.984, 9.368, -14.206], [-9.792, 8.127, -14.2], [-4.592, 7.464, -14.13], [-7.378, 6.251, -14.133], [-5.358, 4.123, -14.031], [0.745, 5.732, -13.807], [0.366, 2.331, -13.18], [-1.788, 3.389, -12.252], [-5.227, 9.864, -12.212], [-9.064, 9.528, -12.082], [-1.278, 6.461, -11.964], [2.088, 4.331, -11.903], [-5.237, 5.999, -11.858], [-11.314, 7.6, -11.37], [-7.088, 7.922, -11.395], [-3.272, 8.061, -11.308], [-3.772, 4.072, -10.575], [-0.149, 4.609, -10.449], [1.391, 2.179, -10.113], [-1.561, 1.994, -9.971], [-5.044, 10.102, -9.736], [-6.364, 6.012, -9.415], [-1.963, 7.79, -8.612], [-10.118, 8.103, -8.673], [-1.981, 4.098, -8.496], [1.927, 3.98, -8.466], [-5.994, 8.191, -8.493], [-8.096, 8.082, -7.16], [-4.003, 3.995, -7.11], [-3.928, 8.026, -7.097], [-8.053, 12.0, -7.13], [-0.032, 4.004, -7.014], [-0.009, 1.959, -5.678], [-8.025, 6.054, -5.716], [-8.038, 10.031, -5.678], [-0.003, 6.034, -5.656], [-4.014, 6.011, -5.691], [-6.021, 10.034, -4.257], [-2.007, 6.021, -4.257], [-6.021, 6.021, -4.257], [-10.034, 10.034, -4.257], [-2.007, 2.007, -4.257], [-10.034, 8.028, -2.838], [-2.007, 8.028, -2.838], [-6.021, 8.028, -2.838], [2.007, 4.014, -2.838], [-2.007, 4.014, -2.838], [-4.014, 8.028, -1.419], [0.0, 4.014, -1.419], [-4.014, 4.014, -1.419], [-8.028, 8.028, -1.419], [4.014, 4.014, -1.419], [-8.028, 6.021, 0.0], [0.0, 6.021, 0.0], [-4.014, 6.021, 0.0], [-8.028, 10.034, 0.0], [0.0, 2.007, 0.0], [-2.007, 6.021, 1.419], [2.007, 2.007, 1.419], [-2.007, 2.007, 1.419], [-6.021, 6.021, 1.419], [-6.021, 10.034, 1.419], [-2.007, 8.028, 2.838], [2.007, 4.014, 2.838], [-2.007, 4.014, 2.838], [-6.021, 8.028, 2.838], [-10.034, 8.028, 2.838], [0.0, 4.014, 4.257], [-8.028, 8.028, 4.257], [4.014, 4.014, 4.257], [-4.014, 4.014, 4.257], [-4.014, 8.028, 4.257], [-0.027, 6.037, 5.676], [-7.993, 10.036, 5.645], [-0.004, 2.027, 5.668], [-3.996, 6.009, 5.701], [-8.019, 6.003, 5.706], [2.045, 2.062, 7.027], [-2.03, 2.047, 7.06], [-6.034, 9.971, 7.131], [-1.998, 6.102, 7.148], [-5.993, 5.954, 7.142], [-10.099, 8.088, 8.368], [2.019, 4.061, 8.481], [-1.924, 4.029, 8.556], [-5.96, 7.948, 8.582], [-2.103, 8.022, 8.707], [-8.151, 7.953, 9.79], [0.064, 0.329, 9.916], [-3.977, 4.108, 10.038], [0.139, 3.506, 10.024], [-1.79, 5.94, 10.661], [-5.987, 6.096, 10.667], [-2.191, 1.934, 10.677], [-7.509, 10.051, 10.883], [-5.104, 9.35, 10.891], [-3.883, 4.008, 12.82], [-7.878, 8.126, 12.808], [-8.019, 11.887, 12.87], [0.101, 3.942, 12.871], [-3.788, 7.934, 12.985], [-1.847, 5.948, 13.448], [-5.889, 6.021, 13.462], [-1.889, 2.001, 13.429], [-10.066, 9.863, 13.539], [-5.581, 10.011, 13.623], [-9.849, 7.856, 15.565], [-0.016, 1.957, 15.544], [-2.08, 4.144, 15.581], [-1.39, 7.481, 15.694], [-7.59, 5.738, 15.662], [-4.272, 6.345, 15.716], [0.827, 5.225, 15.751], [3.102, 2.86, 15.811], [-6.443, 8.616, 15.693], [-5.413, 9.969, 18.356], [-6.214, 6.774, 18.323], [-11.634, 8.197, 18.329], [-8.484, 9.02, 18.29], [-1.838, 2.324, 18.34], [1.248, 3.249, 18.343], [-4.036, 4.519, 18.383], [-1.023, 5.494, 18.352], [-3.177, 7.746, 18.355], [-6.662, 8.649, 20.892], [-7.54, 5.554, 20.944], [-8.918, 10.881, 20.896], [-9.807, 7.787, 20.896], [0.907, 5.116, 20.989], [-0.009, 1.995, 21.024], [-1.291, 7.334, 21.085], [-2.172, 4.219, 21.028], [-4.385, 6.441, 20.958], [-5.404, 9.956, 23.455], [-6.216, 6.83, 23.512], [-11.646, 8.162, 23.456], [-8.49, 8.978, 23.515], [-1.898, 2.367, 23.723], [1.338, 3.264, 23.612], [-3.963, 4.678, 23.635], [-0.906, 5.464, 23.81], [-3.13, 7.804, 23.643]]}}], "notes_on_the_results": {"notes": ["in cells 1 and 2 the two interfaces together are rich in the semiconductor's anions, as the search could choose among a face's endings and add atoms; a real contact with fewer to draw on could have another barrier", "in all of its cells the two crystals have mixed, so the interface isn't abrupt: the barrier there is that of the mixed layer found, and not of the contact's own crystal and face, and the interface energy includes the heat of that reaction, as far as this thin cell and short search let it go", "the search could add or remove atoms at the chemical potentials given, as if from a reservoir, and the interface energy includes what that gained; had the two crystals been their only source, with pure elements left over, the same cells would give −1.31 J/m², or less if those elements reacted in turn"]}, "run_times": ["structure search with the learned potential PET-MAD, 2 runs (86 to 144 atoms): 398 to 428 s each on 16 vCPUs (AMD EPYC, Intel Xeon).", "r²SCAN relaxation in our DFT code, 2 runs (86 to 144 atoms): 71 to 244 s each on 16 vCPUs (AMD EPYC).", "r²SCAN single point in our DFT code (86 atoms): 644 s on 16 vCPUs (Intel Xeon).", "r²SCAN single point in our DFT code (144 atoms): 301 s on 16 vCPUs (Intel Xeon)."]}